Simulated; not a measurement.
{"formula": "WS2", "space_group": "P6_3/mmc", "property": "a dopant's or impurity's charge states, levels and formation energy", "of": {"defect": "interstitial Co"}, "series": ["Guests between the atoms in WS2 (P6_3/mmc)", "Co between the atoms in different crystals"], "results": {"r²SCAN+rVV10": {"method": {"name": "r²SCAN+rVV10 supercell at one k-point, searched from several starting structures in PBEsol, corrected for its size, and set against HSE06's band edges, with the energies of the states that are stable or nearly so from a larger supercell of 114 atoms at four k-points", "program": "VASP 6.6.1 for the supercells and the alignment of the band edges, and our DFT code for the host's permittivities, gap in HSE06 and competing phases, with our own scripts for the search, the relaxations and the size correction", "known_error": "As it's run here, against 10 measured levels of interstitials (all in Si or Ge), this method was 0.08 eV off on average, or 7% of the gap (18% at worst), where guessing mid-gap is 27% off. Any that it didn't find in the gap (2) count as at its edge. That passed our mark. The tests of the method as it's run here weren't blind: the calculation, and our rules for which values count, were refined after results on those cases had been seen, though nothing was fitted to them. Formation energies were checked only for 8 interstitial 3d metals in Si, and were 0.43 eV (16%) from measured ones on average, and mostly too low.", "formation_energies": "They are VASP's, all raised by 0.02 eV, which is our DFT code's difference from it on single points at a charge of 0, each with its own elements. That is because VASP's PAW files here are lighter."}, "values": {"host_band_gap_in_HSE06_eV": 1.58, "stable_charges": [1, 0, -1], "transition_levels": [{"charges": "+1/0", "above_valence_band_eV": 0.58, "below_conduction_band_eV": 1.0}, {"charges": "0/-1", "above_valence_band_eV": 0.89, "below_conduction_band_eV": 0.69}], "formation_energy_with_fermi_level_at_valence_band_top_eV": {"+2": 1.27, "+1": 0.96, "0": 1.54, "-1": 2.44}, "formation_energy_with_fermi_level_in_mid_gap_eV": 1.54, "growth_for_these_energies": {"favours_the_defect": "most", "chemical_potentials_from_elements_at_0_K_eV": {"Co": 0.0}, "in_equilibrium_with": ["elemental Co"]}, "unpaired_electrons": {"+1": 2, "0": 1, "-1": 0}}, "bader_charges": {"method": "Bader's partition of r²SCAN+rVV10's density in our DFT code, on VASP's structures and spins, in units of e. They are usually much smaller than formal charges.", "by_the_cell's_charge": {"+1": {"guest": 0.69, "nearest_neighbours": [{"element": "S", "count": 4, "mean_charge": -0.81, "in_the_perfect_crystal": -0.73}]}, "0": {"guest": 0.49, "nearest_neighbours": [{"element": "S", "count": 4, "mean_charge": -0.79, "in_the_perfect_crystal": -0.73}]}, "−1": {"guest": 0.37, "nearest_neighbours": [{"element": "S", "count": 4, "mean_charge": -0.79, "in_the_perfect_crystal": -0.73}]}}}, "second_code": {"method": "Our DFT code repeated the stable states in r²SCAN+rVV10 as single points on VASP's structures and spins, with its own PAW files and its own energies of the elements. It then searched each for a lower electronic state, with the spin free and the atoms held. The structures, the band edges, any change in a larger supercell and any hydrogen-like estimate are taken from the first calculation, so those aren't checked.", "levels_above_valence_band": {"(+1/0)": {"VASP_eV": 0.58, "dft_eV": 0.6, "difference_as_percent_of_the_gap": 1.4}, "(0/−1)": {"VASP_eV": 0.89, "dft_eV": 0.89, "difference_as_percent_of_the_gap": 0.1}}, "formation_energy_from_the_elements_in_mid_gap": {"VASP_eV": 1.53, "dft_eV": 1.54, "difference_as_percent": 1.0}, "search_by_charge": {"+1": "It found no state more than 0.05 eV lower.", "0": "It found no state more than 0.05 eV lower.", "−1": "It found no state more than 0.05 eV lower."}}, "g0w0": {"method": "Our DFT code ran G₀W₀ from r²SCAN, without spin–orbit coupling, on the host's own cell, with a k-mesh of 5×5×2, and on the defect's closed shells, with the supercell's 54 sites and one k-point. A closed shell's quasiparticle gives the level with the atoms held, and our own code corrects that for the cell's size, taking its charge as a point. It also adds the change that treating the layers as dielectric slabs makes to r²SCAN+rVV10's level in that cell. VASP's energy of the relaxation that follows is added where an electron leaves, and subtracted where one arrives. A level that takes several electrons at once is the mean of its steps. These levels weren't converged in the cell's size or checked against measurements, and a d or f level can depend strongly on the functional from which G₀W₀ starts.", "host's_gap_eV": 1.58, "levels": {"(0/−1)": {"r²SCAN+rVV10's_level_as_percent_of_HSE06's_gap": 57, "G₀W₀'s_level_above_its_valence_band_eV": 0.9, "as_percent_of_its_gap": 57, "steps": [{"from_charge": -1, "to_charge": 0, "G₀W₀'s_level_with_the_atoms_held_eV": 0.83, "r²SCAN+rVV10's_relaxation_energy_eV": 0.1, "change_in_a_larger_supercell_eV": -0.03}]}}}}, "HSE06": {"method": {"name": "HSE06 supercell at one k-point, with the atoms relaxed from where r²SCAN+rVV10 left them after a search in PBEsol, and also from where the other hybrid did, and corrected for its size, with r²SCAN+rVV10's changes of energy in a larger supercell of 114 atoms at four k-points", "program": "Our DFT code, after the semilocal runs in VASP 6.6.1, with our own scripts for the search, the relaxations and the size correction", "known_error": "As it's run here, against 9 measured levels of interstitials (all in Si or Ge), this method was 0.13 eV off on average, or 12% of the gap (28% at worst), where guessing mid-gap is 26% off. Any that it didn't find in the gap (2) count as at its edge. That missed our pass mark, since it lacked over a fifth of the levels. It gave no value for 1 more. The tests of the method as it's run here weren't blind: the calculation, and our rules for which values count, were refined after results on those cases had been seen, though nothing was fitted to them."}, "values": {"host_band_gap_eV": 1.59, "stable_charges": [1, 0, -1], "transition_levels": [{"charges": "+1/0", "above_valence_band_eV": 1.04, "below_conduction_band_eV": 0.55}, {"charges": "0/-1", "above_valence_band_eV": 1.39, "below_conduction_band_eV": 0.2}], "capture_of_a_carrier": {"check_of_the_relaxation_energy": {"method": "r²SCAN+rVV10 in VASP, on its own structures, corrected for each cell's size", "in_the_first_supercell_at_one_k_point_eV": 0.21, "in_114_atoms_with_four_k_points_eV": 0.21}, "charge_before": 0, "captures": "hole", "zero_phonon_line_eV": 1.04, "relaxation_energy_eV": 0.19, "mean_phonon_energy_meV": 36, "huang_rhys_factor": 5.4, "classical_barrier_to_nonradiative_capture_eV": 0.94, "emission_peak_if_radiative_eV": 0.85, "emission_width_at_300_K_eV": 0.25}}}, "DD-RSH-CAM": {"method": {"name": "DD-RSH-CAM supercell at one k-point, with the atoms relaxed from where r²SCAN+rVV10 left them after a search in PBEsol, and also from where the other hybrid did, and corrected for its size, with r²SCAN+rVV10's changes of energy in a larger supercell of 114 atoms at four k-points", "program": "Our DFT code, after the semilocal runs in VASP 6.6.1, with our own scripts for the search, the relaxations and the size correction", "known_error": "As it's run here, against 9 measured levels of interstitials (all in Si or Ge), this method was 0.23 eV off on average, or 20% of the gap (54% at worst), and mostly too high, where guessing mid-gap is 26% off. Any that it didn't find in the gap (2) count as at its edge. That missed our pass mark, since it lacked over a fifth of the levels. It gave no value for 1 more. The tests of the method as it's run here weren't blind: the calculation, and our rules for which values count, were refined after results on those cases had been seen, though nothing was fitted to them."}, "values": {"host_band_gap_eV": 1.62, "stable_charges": [2, 1, 0], "transition_levels": [{"charges": "+2/+1", "above_valence_band_eV": 0.42, "below_conduction_band_eV": 1.2}, {"charges": "+1/0", "above_valence_band_eV": 1.4, "below_conduction_band_eV": 0.22}], "capture_of_a_carrier": {"check_of_the_relaxation_energy": {"method": "r²SCAN+rVV10 in VASP, on its own structures, corrected for each cell's size", "in_the_first_supercell_at_one_k_point_eV": 0.05, "in_114_atoms_with_four_k_points_eV": 0.06}, "charge_before": 2, "captures": "electron", "zero_phonon_line_eV": 1.2, "relaxation_energy_eV": 0.08, "mean_phonon_energy_meV": null, "huang_rhys_factor": null, "classical_barrier_to_nonradiative_capture_eV": null, "emission_peak_if_radiative_eV": 1.12, "emission_width_at_300_K_eV": 0.15}}}}, "formation_energy_from_the_elements_in_mid_gap": {"about": "The guest comes from its element at 0 K, and any atom that it replaces returns to its own, so no compound limits their chemical potentials. The Fermi level is in the middle of HSE06's gap, and each method has its own lowest charge there. The elements have r²SCAN's structures and magnetic orders in each method, but for weak moments and moves worth under 0.05 eV, and any change that r²SCAN found in a larger supercell is added in each. Unless it's noted otherwise, the r²SCAN and rev-vdW-DF2 values are VASP's, shifted by our DFT code's difference from it on single points in r²SCAN. The HSE06 value comes from the same code and supercells as its levels, with no dispersion forces. The rev-vdW-DF2 value comes from single points in VASP on r²SCAN's structures and spins, at each charge within 0.5 eV of the lowest in r²SCAN. HSE06's and rev-vdW-DF2's formation energies haven't been checked against measurements. The charge in mid-gap is 0 in r²SCAN+rVV10, +1 in HSE06, −1 in rev-vdW-DF2. HSE06's value rests on elemental Co, and a hybrid is poorly suited to a magnetic metal.", "r²SCAN+rVV10": {"program": "VASP, shifted towards our DFT code", "charge": 0, "energy_eV": 1.54}, "HSE06": {"program": "our DFT code", "charge": 1, "energy_eV": 1.31, "by_charge_with_fermi_level_at_valence_band_top_eV": {"+1": 0.52, "0": 1.56, "−1": 2.95}}, "rev-vdW-DF2": {"program": "VASP, shifted towards our DFT code", "charge": -1, "energy_eV": 1.42}, "agreement": {"on_the_sign": "they agree", "spread_eV": 0.23, "spread_as_percent_of_the_mean_size": 16}}, "explaining_quantities": {"about": "These are for the first supercell, and the charges that came out stable, except those whose energy is only an estimate. Each functional relaxes from the last one's structure, and stops once it's predicted to gain under 8 meV more (16 in r²SCAN, after its first step), so distances may be a few hundredths of an Å off its own minimum, or still the last one's. One k-point can split bonds that should be equal, by as much as 6% for a soft centre in a narrow gap, and so a splitting of that size doesn't show a real distortion. A guest's move off its site may be false too. Orbitals are Kohn–Sham ones at the supercell's one k-point, which misses the band edges, and count from that functional's own valence-band top with no correction for the cell's charge, so they aren't transition levels. The nearest atoms needn't all be bonded.", "host_band_edges_on_r²SCAN+rVV10's_structure_with_the_mean_potentials_aligned": {"r²SCAN+rVV10": {"valence_band_top_eV": 0.0, "conduction_band_bottom_eV": 1.15}, "HSE06": {"valence_band_top_eV": -0.25, "conduction_band_bottom_eV": 1.33}}, "host_static_permittivity_in_r²SCAN_principal_values": [5.4, 13.3, 13.3], "r²SCAN+rVV10": {"moments_and_shares": "within VASP's atomic spheres", "by_charge": {"+1": {"nearest_atoms_Å": {"S": [2.13, 2.15, 2.18, 2.22]}, "largest_move_of_a_host_atom_Å": 0.09, "the_cell's_moment_μB": 2, "moment_on_the_guest_μB": 1.61, "highest_filled_orbital": {"eV": -0.32, "percent_on_the_guest": 5}, "lowest_empty_orbital": {"eV": 0.58, "percent_on_the_guest": 55}}, "0": {"nearest_atoms_Å": {"S": [2.1, 2.11, 2.12, 2.12]}, "largest_move_of_a_host_atom_Å": 0.05, "the_cell's_moment_μB": 1, "moment_on_the_guest_μB": 0.79, "highest_filled_orbital": {"eV": 0.13, "percent_on_the_guest": 66}, "lowest_empty_orbital": {"eV": 0.71, "percent_on_the_guest": 42}}, "-1": {"no_atom_moved_in_this_functional": true, "nearest_atoms_Å": {"S": [2.08, 2.09, 2.11, 2.11], "W": [2.55]}, "largest_move_of_a_host_atom_Å": 0.09, "the_cell's_moment_μB": 0, "highest_filled_orbital": {"eV": 0.42, "percent_on_the_guest": 39}, "lowest_empty_orbital": {"eV": 1.52, "percent_on_the_guest": 2}}}}, "HSE06": {"moments_and_shares": "Hirshfeld's and Voronoi's, in our DFT code", "by_charge": {"+1": {"nearest_atoms_Å": {"S": [2.16, 2.2, 2.26, 2.3]}, "largest_move_of_a_host_atom_Å": 0.16, "the_cell's_moment_μB": 2, "moment_on_the_guest_μB": 1.8, "highest_filled_orbital": {"eV": -0.38, "percent_on_the_guest": 2}, "lowest_empty_orbital": {"eV": 1.58, "percent_on_the_guest": 19}}, "0": {"nearest_atoms_Å": {"S": [2.12, 2.14, 2.18, 2.26], "W": [2.63]}, "largest_move_of_a_host_atom_Å": 0.1, "the_cell's_moment_μB": 1, "moment_on_the_guest_μB": 1.23, "highest_filled_orbital": {"eV": 0.53, "percent_on_the_guest": 37}, "lowest_empty_orbital": {"eV": 1.79, "percent_on_the_guest": 13}}, "-1": {"nearest_atoms_Å": {"S": [2.09, 2.1, 2.1, 2.11], "W": [2.53]}, "largest_move_of_a_host_atom_Å": 0.09, "the_cell's_moment_μB": 0, "highest_filled_orbital": {"eV": 0.47, "percent_on_the_guest": 30}, "lowest_empty_orbital": {"eV": 1.96, "percent_on_the_guest": 2}}}}, "DD-RSH-CAM": {"moments_and_shares": "Hirshfeld's and Voronoi's, in our DFT code", "by_charge": {"+2": {"nearest_atoms_Å": {"S": [2.21, 2.3, 2.3, 2.3]}, "largest_move_of_a_host_atom_Å": 0.25, "the_cell's_moment_μB": 3, "moment_on_the_guest_μB": 2.67, "highest_filled_orbital": {"eV": -0.38, "percent_on_the_guest": 0}, "lowest_empty_orbital": {"eV": 1.24, "percent_on_the_guest": 27}}, "+1": {"nearest_atoms_Å": {"S": [2.18, 2.22, 2.29, 2.32]}, "largest_move_of_a_host_atom_Å": 0.19, "the_cell's_moment_μB": 2, "moment_on_the_guest_μB": 1.96, "highest_filled_orbital": {"eV": -0.28, "percent_on_the_guest": 22}, "lowest_empty_orbital": {"eV": 1.81, "percent_on_the_guest": 8}}, "0": {"nearest_atoms_Å": {"S": [2.18, 2.2, 2.28, 2.3]}, "largest_move_of_a_host_atom_Å": 0.16, "the_cell's_moment_μB": 1, "moment_on_the_guest_μB": 1.88, "highest_filled_orbital": {"eV": 1.26, "percent_on_the_guest": 8}, "lowest_empty_orbital": {"eV": 1.92, "percent_on_the_guest": 4}}}}}, "structure": {"host": {"relaxed_in": "r²SCAN+rVV10", "relaxed_by": "our DFT code", "cell": {"a": 3.17, "c": 12.494}, "sites": [["W", "2c", "1/3", "2/3", 0.25], ["S", "4f", "1/3", "2/3", 0.6249]], "starting_structure": "a measured one from the Crystallography Open Database"}, "defect_in_r²SCAN+rVV10": {"supercell_vectors_Å": [[9.511, 0.0, 0.0], [4.756, 8.237, 0.0], [0.0, 0.0, 12.494]], "the_16_nearest_atoms_from_the_guest_by_charge_Å": {"+1": [["S", 0.1, 0.0, -2.13], ["S", -1.56, -0.98, 1.12], ["S", 0.12, 1.87, 1.11], ["S", 1.69, -0.92, 1.1], ["W", 0.08, -0.01, 2.7], ["S", -3.08, -0.01, -2.06], ["S", -1.5, 2.73, -2.06], ["S", -3.08, 1.82, 1.11], ["S", -1.5, -2.75, -2.06], ["S", 1.67, 2.74, -2.06], ["S", 1.67, -2.76, -2.06], ["S", 0.09, -3.67, 1.11], ["S", 3.26, -0.02, -2.06], ["S", 3.27, 1.83, 1.11], ["W", -1.51, -0.93, -3.63], ["W", 0.09, 1.85, -3.64]], "0": [["S", 0.01, 0.01, -2.1], ["S", -1.6, -0.92, 1.01], ["S", 1.62, -0.91, 1.02], ["S", 0.02, 1.86, 1.02], ["W", 0.01, 0.0, 2.63], ["S", -3.16, 0.0, -2.09], ["S", -1.58, -2.74, -2.09], ["S", 0.02, -3.65, 1.04], ["S", -1.57, 2.75, -2.09], ["S", -3.15, 1.84, 1.04], ["S", 1.6, -2.74, -2.09], ["S", 1.59, 2.75, -2.09], ["S", 3.18, 0.0, -2.09], ["S", 3.18, 1.84, 1.04], ["W", -1.58, -0.91, -3.65], ["W", 0.02, 1.86, -3.65]], "-1": [["S", 0.01, 0.01, -2.08], ["S", -1.62, -0.93, 0.94], ["S", 0.03, 1.88, 0.94], ["S", 1.65, -0.92, 0.94], ["W", 0.01, 0.0, 2.55], ["S", 0.02, -3.65, 1.0], ["S", -3.15, 1.84, 1.0], ["S", -3.15, 0.0, -2.12], ["S", -1.57, -2.73, -2.12], ["S", -1.57, 2.75, -2.12], ["S", 1.6, -2.74, -2.12], ["S", 3.19, 1.84, 1.0], ["S", 3.18, 0.0, -2.12], ["S", 1.6, 2.75, -2.12], ["W", -3.16, 0.01, 2.57], ["W", -1.58, 2.75, 2.57]]}}}, "notes": {"on all the methods": ["Charges from +3 to −1 were calculated, in a supercell of 54 atoms whose images lie 9.5 Å apart. There, at one mean-value k-point, away from Γ, VASP relaxed 80 defect structures with PBEsol, and then, with r²SCAN+rVV10, the best at each charge that the defect held. A relaxation stops, often at its first step in the second functional, once it is predicted to gain under 4 meV more in the first or 8 meV in the second (16 after its first step), and that gain is counted. One that runs out of steps may have up to 50 meV left. The size correction (after Kumagai and Oba) uses a static permittivity of 5.4 to 13.3 by axis. That correction takes the crystal as uniform, and served for the search's comparisons of sites, structures and spins in PBEsol and r²SCAN+rVV10, and for relaxation energies. For the formation energies and levels it was then replaced, in each functional and supercell, by a like correction for a Gaussian charge in a stack of dielectric slabs, one for each layer, with 0.8 Å of vacuum between them and the same overall permittivities. That includes a dipole across the nearest gap between layers, whose size was matched to the far atoms' potentials. None of the tests against measurements used the slabs. Of the structures in PBEsol, 48 began from random places, at charges of +2, +1, 0 and −1. Where PBEsol left other forms near the best there, the lowest few were relaxed in r²SCAN+rVV10 too. Last, two in PBEsol began from the best structure of a nearby charge. That stage found no clearly lower state that is counted.", "Only its likeliest places and some random ones were calculated, so a lower one may have been missed.", "A guest that takes a host atom's site, and leaves that atom between the others, can count as this defect too, but the search often misses such forms. The values aren't compared with those of the two as separate defects, which may cost less.", "Only the nearest neighbours are listed, so longer bonds may be left out.", "Every value leaves out spin–orbit coupling, which in r²SCAN+rVV10 narrows the host's gap by 0.05 eV (4%).", "The host was relaxed with its symmetry kept. On a coarser k-mesh that both codes took, VASP's gap with the supercell's PAW files differs from our DFT code's in HSE06 by +0.033 eV (+2.1%), and in DD-RSH-CAM by +0.042 eV (+2.6%). The conduction-band bottom is set by our DFT code's gap, so depths below it from VASP's cells would change by as much against VASP's own.", "DD-RSH-CAM's share of exact exchange comes from the electronic permittivity in r²SCAN, and wasn't made self-consistent. Fitted to the screening in the random-phase approximation on r²SCAN's bands, its inverse range is 1.40 Å⁻¹.", "The search can still miss a lower structure. In 91 settled defects of a random sample, twelve further random starting structures at each charge that they held lowered the least energy at some Fermi level by over 0.1 eV in 11, in r²SCAN's first supercell. The median of those falls was 0.4 eV (17% of the gap), and the largest 1.9 eV. Counting unstable charges too, 27 of 424 states fell by over 0.1 eV. This record's values include no such further random structures.", "To scale any error here, 0.1 eV is 6.3% of this crystal's gap in HSE06. The tests and other runs of ours that the methods' notes cite mostly used earlier builds of the programs."], "on r²SCAN+rVV10": ["Aligned by the mean electrostatic potential, HSE06's valence-band top lies 0.25 eV below r²SCAN+rVV10's, and its conduction-band bottom 0.19 eV above r²SCAN+rVV10's, whose gap is 1.15 eV with the supercell's settings. Unless it is said below, a deep level stays put while those edges move, so its depth changes by that edge's shift.", "With r²SCAN+rVV10, VASP also relaxed the states that are stable or nearly so in a larger supercell, of 114 atoms whose images lie 13.8 Å apart, and corrected them likewise. That changed their energies by +0.02 eV at +2, +0.02 eV at +1, +0.01 eV at 0 and −0.03 eV at −1. In that cell they and the perfect crystal were last relaxed with four k-points in place of one, which by itself changed their energies by up to 0.01 eV. The results include those changes, while the structures and the relaxation that follows a capture are the first cell's. Any other charge takes the change of the nearest one that was repeated. Counting from the valence-band top, the first cell alone gave (+1/0) at 0.59 eV; (0/−1) at 0.93 eV.", "At a charge of +1, with two unpaired electrons and 78% of the atoms' spin on one Co, it has 4 S at 2.13 to 2.22 Å. At a charge of 0, with one unpaired electron and 63% of the atoms' spin on one Co, it has 4 S at 2.11 Å. At a charge of −1, it has 4 S at 2.10 Å.", "At a charge of −1 the defect can capture a hole from the valence-band top, which frees 0.89 eV. The atoms then move, by 1.0 amu^½ Å in mass-weighted distance, and give 0.09 eV to phonons, so the emission peaks at 0.80 eV. By the forces that set off that motion, the phonons' mean energy is 38 meV, and so the Huang–Rhys factor is 2.5. That makes the band 0.14 eV wide at half its height in the cold, and 0.18 eV at 300 K. The two states' parabolas cross 1.7 eV up, which is the classical barrier to capture without light. Any error in HSE06's gap passes into these energies. Stiff modes rule the phonons' mean energy, so the Huang–Rhys factor is a lower bound. This isn't the light of a transition within Co's own d or f shells, which wasn't calculated. In our tests of an earlier version of this method in GaN, emission peaks were 0.15 to 0.9 eV too low, or 4 to 26% of its gap.", "Each layer's mean position in its plane was held, since in a supercell one defect can make whole layers slide, as it couldn't in a large crystal. Where Co has a partly filled d or f shell, its levels are less sure, since r²SCAN misplaces such a shell.", "With the Fermi level at the valence-band top, the formation energy is 3.38 eV at a charge of +3. By these runs that charge is never stable, and in a larger cell the defect may not keep it.", "The chemical potentials rest on energies at 0 K in r²SCAN+rVV10, by our DFT code, of the elements, the host and any competing phases, each relaxed within its symmetry and searched for lower magnetic states in small cells. Those phases were picked from lists of known and predicted crystals by earlier calculations and learned potentials' estimates, so one may have been missed. Unmeasured cells that seem to be only the host with a little of the guest weren't counted."], "on HSE06": ["Our DFT code then relaxed the perfect cell and seven of the defect's structures in HSE06, on the same lattice but without dispersion forces. The perfect cell's atoms moved by up to 0.01 Å, which gained 0.04 eV, and the defect's structures were given the same moves beforehand. The valence-band top and the gap of 1.59 eV are HSE06's by our DFT code for the crystal's own cell, whose atoms were relaxed likewise, but on a k-mesh and with its symmetry kept. That widened the gap by 0.01 eV.", "At each structure's end our DFT code searched for a lower electronic state, with the net spin free. The atoms were held in that search, so it can miss a state that is lower only once they have moved.", "At a charge of 0 the defect was also relaxed from the structure and spin that it has in DD-RSH-CAM, which gave the state that counts, whose gain on relaxing is from there. At a charge of −1 the defect was also relaxed from the structure and spin that it has in DD-RSH-CAM, which gave no clearly lower state that it holds tightly.", "With r²SCAN+rVV10, VASP also relaxed the states that are stable or nearly so in a larger supercell, of 114 atoms whose images lie 13.8 Å apart, and corrected them likewise. That changed their energies by +0.02 eV at +2, +0.02 eV at +1, +0.01 eV at 0 and −0.03 eV at −1. In that cell they and the perfect crystal were last relaxed with four k-points in place of one, which by itself changed their energies by up to 0.01 eV. HSE06 wasn't run in that cell, and its energies at those charges are given the same changes. Any other charge takes the change of the nearest one that was repeated.", "As the Fermi level rises through the gap, the defect's charge goes from +1 to 0, then −1. (+1/0) lies 1.04 eV above the valence-band top and 0.55 eV below the conduction-band bottom. (0/−1) lies 1.39 eV above the valence-band top and 0.20 eV below the conduction-band bottom.", "Counting from the valence-band top, the study from r²SCAN+rVV10's energies, in HSE06's gap of 1.58 eV on r²SCAN's structure, has (+1/0) at 0.58 eV; (0/−1) at 0.89 eV.", "At a charge of +1, with two unpaired electrons and 85% of the atoms' spin on one Co, it has 4 S at 2.16 to 2.30 Å. At a charge of 0, with one unpaired electron and 80% of the atoms' spin on one Co, it has 4 S at 2.12 to 2.26 Å. At a charge of −1, it has 4 S at 2.10 Å and 1 W at 2.53 Å.", "The defect's own relaxation in HSE06 gained 0.08 eV at +3, 0.07 eV at +2, 0.09 eV at +1, 0.17 eV at 0 and 0.01 eV at −1.", "At a charge of 0 the defect can capture a hole from the valence-band top, which frees 1.04 eV. The atoms then move, by 2.6 amu^½ Å in mass-weighted distance, and give 0.19 eV to phonons, so the emission peaks at 0.85 eV. By the forces that set off that motion, the phonons' mean energy is 36 meV, and so the Huang–Rhys factor is 5.4. That makes the band 0.20 eV wide at half its height in the cold, and 0.25 eV at 300 K. The two states' parabolas cross 0.94 eV up, which is the classical barrier to capture without light. Any error in HSE06's gap passes into these energies. Stiff modes rule the phonons' mean energy, so the Huang–Rhys factor is a lower bound. This isn't the light of a transition within Co's own d or f shells, which wasn't calculated. This hybrid's light, as it's calculated here, wasn't checked against measurement.", "Each layer's mean position in its plane was held, since in a supercell one defect can make whole layers slide, as it couldn't in a large crystal. Where Co has a partly filled d or f shell, its levels are less sure, since its starting structures and spins come from semilocal functionals, and a hybrid too can misplace such a shell."], "on DD-RSH-CAM": ["Our DFT code then relaxed the perfect cell and seven of the defect's structures in DD-RSH-CAM, on the same lattice but without dispersion forces. The perfect cell's atoms moved by up to 0.01 Å, which gained 0.03 eV, and the defect's structures were given the same moves beforehand. The valence-band top and the gap of 1.62 eV are DD-RSH-CAM's by our DFT code for the crystal's own cell, whose atoms were relaxed likewise, but on a k-mesh and with its symmetry kept. That widened the gap by 0.01 eV. DD-RSH-CAM's share of exact exchange falls from 100% at short range to 9% at long range, which is the inverse of the crystal's electronic permittivity, and is half way between at 0.3 Å. Where a band edge is made of d levels whose shell isn't full, DD-RSH-CAM's gap can be far too wide: by 1 to 3 eV in the monoxides from MnO to NiO (Liu et al., 2020, J. Phys.: Condens. Matter 32, 015502). In our tests it is 0.7 eV too wide in TiO₂, whose shell is empty, and in LiCoO₂, whose cobalt has no moment, it is 6.5 eV where HSE06 gives 4.2.", "At each structure's end our DFT code searched for a lower electronic state, with the net spin free. The atoms were held in that search, so it can miss a state that is lower only once they have moved. At a charge of −1 the state that counts is that search's, with opposed moments and no net spin, and lies 1.14 eV below the state with no net spin from which the search began, which is part of its gain on relaxing.", "At a charge of 0 the defect was also relaxed from the structure and spin that it has in HSE06, which gave no clearly lower state that it holds tightly. At a charge of −1 the defect was also relaxed from the structure and spin that it has in HSE06, which gave no clearly lower state that it holds tightly.", "With r²SCAN+rVV10, VASP also relaxed the states that are stable or nearly so in a larger supercell, of 114 atoms whose images lie 13.8 Å apart, and corrected them likewise. That changed their energies by +0.02 eV at +2, +0.02 eV at +1, +0.01 eV at 0 and −0.03 eV at −1. In that cell they and the perfect crystal were last relaxed with four k-points in place of one, which by itself changed their energies by up to 0.01 eV. DD-RSH-CAM wasn't run in that cell, and its energies at those charges are given the same changes. Any other charge takes the change of the nearest one that was repeated.", "As the Fermi level rises through the gap, the defect's charge goes from +2 to +1, then 0. (+2/+1) lies 0.42 eV above the valence-band top and 1.20 eV below the conduction-band bottom. (+1/0) lies 1.40 eV above the valence-band top and 0.22 eV below the conduction-band bottom. No negative state was found to be stable in the gap (though the crossing (0/−1) lies only 0.20 eV inside the conduction band).", "Counting from the valence-band top, the study from r²SCAN+rVV10's energies, in HSE06's gap of 1.6 eV, has (+1/0) at 0.58 eV; (0/−1) at 0.89 eV. That puts (+1/0) 1.00 eV and (0/−1) 0.69 eV below HSE06's conduction-band bottom.", "At a charge of +2, with three unpaired electrons and 87% of the atoms' spin on one Co, it has 4 S at 2.21 to 2.30 Å. At a charge of +1, with two unpaired electrons and 91% of the atoms' spin on one Co, it has 4 S at 2.18 to 2.32 Å. At a charge of 0, with one unpaired electron and 67% of the atoms' spin on one Co, it has 4 S at 2.18 to 2.30 Å.", "In DD-RSH-CAM some of the charge is in a band at a charge of +3, so that state is left out.", "The defect's own relaxation in DD-RSH-CAM gained 0.23 eV at +2, 0.19 eV at +1, 0.48 eV at 0 and 1.15 eV at −1.", "At a charge of +2 the defect can capture an electron from the conduction-band bottom, which frees 1.20 eV. The atoms then move, by 1.5 amu^½ Å in mass-weighted distance, and give 0.08 eV to phonons, so the emission peaks at 1.12 eV. They relax too little within the cell for the phonons' energy to be told from noise, but by a classical estimate the band is 0.15 eV wide at half its height at 300 K. As it came, that energy is 35 meV, for a Huang–Rhys factor of 2.2, which is only for information. The two states' parabolas cross 4.0 eV up, which is the classical barrier to capture without light. Any error in DD-RSH-CAM's gap passes into these energies. This isn't the light of a transition within Co's own d or f shells, which wasn't calculated. With so little relaxation the barrier can't be told from noise either. This hybrid's light, as it's calculated here, wasn't checked against measurement.", "Each layer's mean position in its plane was held, since in a supercell one defect can make whole layers slide, as it couldn't in a large crystal. Where Co has a partly filled d or f shell, its levels are less sure, since its starting structures and spins come from semilocal functionals, and a hybrid too can misplace such a shell."]}, "run_times": ["HSE06 single point, with a search for lower states, in our DFT code, 2 runs (54 to 55 atoms): 12 to 22 s each on one H200.", "HSE06 relaxation, with a search for lower states, in our DFT code, 8 runs (54 to 55 atoms): 10 to 42 s each on one H200.", "HSE06 band edges of the host in our DFT code, 2 runs (6 atoms): 7 to 10 s each on 16 vCPUs (AMD EPYC, Intel Xeon).", "HSE06 relaxation of the host's own cell in our DFT code (6 atoms): 15 s on 8 vCPUs (AMD EPYC).", "DD-RSH-CAM single point, with a search for lower states, in our DFT code, 2 runs (54 to 55 atoms): 33 to 47 s each on one H200.", "DD-RSH-CAM relaxation, with a search for lower states, in our DFT code, 9 runs (54 to 55 atoms): 12 to 69 s each on one H200.", "DD-RSH-CAM band edges of the host in our DFT code, 2 runs (6 atoms): 7 to 14 s each on 16 vCPUs (AMD EPYC, Intel Xeon).", "DD-RSH-CAM relaxation of the host's own cell in our DFT code (6 atoms): 13 s on 8 vCPUs (AMD EPYC).", "HSE06 relaxation, with a search for lower states, in our DFT code (55 atoms): 866 s on 8 vCPUs (AMD EPYC).", "HSE06 single point of a reference in our DFT code (2 atoms): 239 s on 8 vCPUs (AMD EPYC).", "r²SCAN+rVV10 single point, with a search for lower states, in our DFT code, 4 runs (54 to 55 atoms): 37 to 138 s each on 8 vCPUs (AMD EPYC).", "r²SCAN+rVV10 single point of a reference in our DFT code (2 atoms): 22 s on 8 vCPUs (AMD EPYC).", "G₀W₀ of the host in our DFT code (6 atoms): 14 s on 16 vCPUs (Intel Xeon).", "G₀W₀ of a doped supercell in our DFT code (55 atoms): 59 s on 16 vCPUs (Intel Xeon)."]}